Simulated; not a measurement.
{"formula": "SrPd3Bi2", "space_group": "C2/m", "property": "electric field gradients and quadrupole couplings", "method": {"name": "r²SCAN", "program": "our DFT code", "known_error": "In our tests on 74 crystals, 83 quadrupole couplings of various elements lay typically 10% from the measured ones, and within 25% four times in five, though small ones can be far off."}, "notes": ["The gradients are for atoms at rest. Vzz is the tensor's principal value of largest size. A coupling is the size of eQVzz/h, for the isotope's tabulated quadrupole moment Q (Stone, IAEA, INDC(NDS)-0833, 2021, and for Bi arXiv:2503.19488). A site's number counts its element's sites in the structure's order. The gradients are calculated with harder PAW data than usual, which can change the gradients at elements other than Bi by about a tenth.", "Spin–orbit coupling is left out, which can move the gradients at and beside Bi. In our tests it moved some heavy elements' by next to nothing, and Bi's in Bi₂Se₃ by over half."], "caution": "Some of these results are doubtful; see the notes after them.", "values": {"sites": {"Sr": {"Vzz_1e21_V_per_m2": -3.35, "asymmetry": 0.8, "isotope": "87Sr", "quadrupole_coupling_size_MHz": 24.7, "highest_NQR_line_MHz": 3.89}, "Pd1": {"Vzz_1e21_V_per_m2": 2.27, "asymmetry": 0.89, "isotope": "105Pd", "quadrupole_coupling_size_MHz": 36.3, "highest_NQR_line_MHz": 9.76}, "Pd2": {"Vzz_1e21_V_per_m2": 6.75, "asymmetry": 0.23, "isotope": "105Pd", "quadrupole_coupling_size_MHz": 108, "highest_NQR_line_MHz": 32.0}, "Pd3": {"Vzz_1e21_V_per_m2": -1.61, "asymmetry": 0.99, "isotope": "105Pd", "quadrupole_coupling_size_MHz": 25.8, "highest_NQR_line_MHz": 6.83}, "Bi1": {"Vzz_1e21_V_per_m2": -24.4, "asymmetry": 0.46, "Vzz_axis": "towards a neighbouring Pd", "isotope": "209Bi", "quadrupole_coupling_size_MHz": 249, "highest_NQR_line_MHz": 40.8}, "Bi2": {"Vzz_1e21_V_per_m2": 35.7, "asymmetry": 0.85, "Vzz_axis": "at 72° to its shortest bond (to Pd)", "isotope": "209Bi", "quadrupole_coupling_size_MHz": 365, "highest_NQR_line_MHz": 57.1}}}, "structure": {"cell": {"a": 17.139, "b": 4.815, "c": 6.735, "beta": 99.96}, "sites": [["Sr", "4i", 0.1181, 0, 0.1555], ["Pd", "4i", 0.069, 0, 0.6383], ["Pd", "4i", 0.2955, 0, 0.1006], ["Pd", "4i", 0.3663, 0, 0.5038], ["Bi", "4i", 0.2301, 0, 0.6982], ["Bi", "4i", 0.4809, 0, 0.2399]], "relaxed_in": "r²SCAN", "starting_structure": "a calculated one from the Alexandria database"}, "ground_state": {"method": "r²SCAN", "program": "our DFT code", "energy_above_hull_meV_per_atom": 6, "magnetic_order": "none"}, "notes_on_the_results": {"notes": ["By Löwdin's projections, Bi1's p orbital along the axis of Vzz holds 1.18 electrons, and the two across it 1.07 each on average; Bi2's p orbital along the axis of Vzz holds 1.01 electrons, and the two across it 1.18 each on average. These counts move charge from anions to cations, so they compare only between sites with like neighbours, and to about 0.03 electron. In our tests an imbalance of under 0.2 electron followed the gradient poorly.", "The gradient at Pd1, Pd2 and Pd3 is what is left of large parts that cancel. In our repeats of gradients over 0.3 × 10²¹ V/m² that passed our other checks, our DFT code's and VASP's sizes differed by over a quarter at 3 of 36 sites of Pd and 12 of 55 of Pt.", "At Sr, Pd1, Pd2 and Pd3, a coarser mesh of k-points may change the gradient by up to a quarter, or by 0.04 × 10²¹ V/m² where it is small.", "Where the asymmetry is near 1, Vzz's sign and axis say little."]}, "run_times": {"this_property": ["Our DFT code, r²SCAN single point with electric field gradients, 2 runs (12 atoms, 800 eV cutoff): 44 s (360 k-points) and 75 s (756 k-points) on 16 vCPUs (AMD EPYC).", "Our DFT code, r²SCAN single point (12 atoms, 360 k-points): 27 s on 16 vCPUs (AMD EPYC).", "Together these used 39 vCPU-minutes."]}}